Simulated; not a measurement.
{"formula": "Cs2RbPuCl6", "space_group": "P2_1/c", "property": "magnetic ground state among collinear orders", "method": {"name": "r²SCAN+U (U = 1 eV on Pu)", "program": "dft", "known_error": "Our tests don't give its error for the magnetic order of a compound of Np or Pu, and it can choose the wrong order, or give one to a crystal that really has none."}, "notes": ["The moments are spins alone, and a site's is that within a sphere whose radius is about 0.4 of its atom's shortest bond.", "The values with spin–orbit coupling rest on a further run, with no atom moved and the spins started along c. All the others leave it out. A small change in an actinide's spin doesn't show that the coupling matters little.", "The moments on plutonium are the spins alone, without the orbital moment, which opposes the spin and is usually as large or larger. The real moments on plutonium, and their order, may be quite different, or they may vanish. With five 5f electrons plutonium's real moment is about 1 μB at most, and with six it is zero, so a larger spin here doesn't mean a larger real moment.", "This is the lowest state found from six collinear starts.", "With spin–orbit coupling a gap in r²SCAN+U is usually too narrow, so it needn't be nearer the real one than the gap without."], "caution": "Some of these results are doubtful; see the notes after them.", "values": {"magnetic_order": "ferromagnetic", "kind_of_order_is_decided_in_this_method": false, "net_moment_μB_per_formula_unit": 5.0, "magnetisation_T": 0.15, "site_moments_μB": {"Pu": 4.71}, "with_spin_orbit": {"sizes_of_spin_moments_μB": {"Pu": 4.55}, "net_spin_moment_μB_per_formula_unit": 4.85}, "without_it_on_the_same_k_points": {"sizes_of_spin_moments_μB": {"Pu": 4.71}, "net_spin_moment_μB_per_formula_unit": 5.0}}, "structure": {"cell": {"a": 7.933, "b": 8.365, "c": 13.967, "beta": 125.22}, "sites": [["Cs", "4e", 0.2703, 0.0638, 0.7491], ["Rb", "2a", 0, 0, 0], ["Pu", "2d", 0.5, 0, 0.5], ["Cl", "4e", 0.1789, 0.0313, 0.2708], ["Cl", "4e", 0.2635, 0.682, 0.0443], ["Cl", "4e", 0.3752, 0.2281, 0.0512]], "relaxed_in": "r²SCAN+U (U = 1 eV on Pu)", "starting_structure": "a calculated one from the Alexandria database"}, "ground_state": {"method": "r²SCAN+U", "program": "dft", "energy_above_hull_meV_per_atom": 8}, "notes_on_the_results": {"notes": ["Learned potentials relaxed some other structures of this formula and put them higher, and DFT didn't calculate them, so one may still be lower.", "The magnetic order is undecided, since the lowest states are too close to rank with confidence. One of them has opposed spins and no net moment, and the values are for another. The spins lie 7.9 Å or more apart and hardly couple, so they would be paramagnetic at all but the lowest temperatures.", "The electrons with a U may settle in several states, and this is the lowest that a search found in this cell."]}}